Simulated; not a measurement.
{"formula": "InSbS", "space_group": "Cm", "property": "surface energy and band edges", "of": {"face": "(1 0 0)", "terminations": ["In, with S at 0.62 Å beneath it as cut", "S, with InSb at 0.99 Å beneath it as cut"]}, "method": {"name": "r²SCAN+rVV10 on a slab", "program": "dft"}, "notes": ["The cut breaks 3.4 In–Sb (2.86 Å) bonds per nm², for the two new faces together.", "The slab's two sides differ, so its energy and stress are their means, and any pair of numbers is in the order of the terminations.", "The slab is bare and stoichiometric. A learned potential (PET-OMat) chose its cut.", "The values leave out spin–orbit coupling.", "The remaining notes are on the crystal's structure and ground state.", "Without spin–orbit coupling, a narrow gap in r²SCAN+rVV10 of a compound of Sb, Te, Hg or Tl can be too wide as well as too narrow."], "caution": "Some of these results are doubtful; see the notes after them.", "values": {"mean_surface_energy_J_per_m2": null, "ionisation_energy_eV": null, "electron_affinity_eV": null}, "structure": {"cell": {"a": 12.817, "b": 4.022, "c": 7.246, "beta": 116.95}, "sites": [["In", "2a", 0, 0, 0], ["In", "2a", 0.2284, 0, 0.6379], ["Sb", "2a", 0.2304, 0, 0.0294], ["Sb", "2a", 0.8893, 0, 0.2636], ["S", "2a", 0.4455, 0, 0.7499], ["S", "2a", 0.6428, 0, 0.4222]], "relaxed_in": "r²SCAN+rVV10", "starting_structure": "a calculated one from the Alexandria database", "slab": {"atoms": 24, "thickness_A": 22.9, "surface_cell": {"a": 4.02, "b": 7.25, "gamma": 90.0}}}, "ground_state": {"method": "r²SCAN+rVV10", "program": "dft", "energy_above_hull_meV_per_atom": 70, "magnetic_order": "none"}, "notes_on_the_results": {"notes": ["As cut, the slab has an electric field inside, from a polar cut or from charge that passes between its sides, and it wasn't relaxed. Another termination of this face needn't have one. Such a field tilts a slab's levels, and makes its energy depend on its thickness. So its figures are unreliable, and none is given as a value.", "The remaining notes are on the crystal's structure and ground state.", "The crystal lies 70 meV per atom above another structure of this formula, one from our own calculations in space group Pnma."], "on_the_method": {"known_error": "None applies, since it gives no value."}}, "run_times": {"this_property": ["The learned potential PET-OMat, first guess at the structure, which DFT may not use (6 atoms): 7 s on 4 vCPUs (AMD EPYC).", "The learned potential PET-OMat, screening and relaxations of candidate slabs, 5 runs (at most 128 atoms): from 50 s (1 face) to 5.4 min (13 faces) on 16 vCPUs, summing to 10 min.", "r²SCAN+rVV10 single point, 15 runs: from 13 s (24 atoms, 15 k-points, cell with vacuum) to 1.8 min (48 atoms, 56 k-points, cell with vacuum) on 16 vCPUs (AMD EPYC), summing to 10 min.", "r²SCAN+rVV10 single point, 7 runs: from 8 s (6 atoms, 60 k-points) to 39 s (18 atoms, 15 k-points, cell with vacuum) on 4 vCPUs (AMD EPYC), summing to 1.8 min.", "r²SCAN+rVV10 relaxation in a fixed cell, 2 runs (cell with vacuum): 46 s (36 atoms, 6 k-points, 9 steps) and 76 s (54 atoms, 8 k-points, 8 steps) on 16 vCPUs (AMD EPYC).", "r²SCAN+rVV10 single point with band energies (54 atoms, 12 k-points, bands at 17 k-points, cell with vacuum): 1.7 min on 16 vCPUs (AMD EPYC).", "r²SCAN+rVV10 single point with band energies, 2 runs (6 atoms, bands at 1 k-point): 6 s (45 k-points) and 10 s (108 k-points) on 4 vCPUs (AMD EPYC).", "HSE06 single point with band energies (6 atoms, 108 k-points, bands at 6 k-points): 24 s on 16 vCPUs (AMD EPYC).", "HSE06 single point (36 atoms, 6 k-points, cell with vacuum): 99 s on 16 vCPUs (AMD EPYC).", "Together these used 7.2 vCPU-hours.", "These runs were for 6 cuts of its faces together."]}}